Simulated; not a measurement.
{"step": "Al(CH3)2Cl2* → Al(CH3)Cl2* + CH3*", "face": "Ni₂Al₃(10-11)", "about": "Part of a network of reactions for the thermal atomic layer deposition of Ni2Al3 on itself. The slab was cut from the crystal at rev-vdW-DF2's lattice (a = 4.023, c = 4.895 Å), and is 8.5 Å thick, with its lowest 56% of atoms held and Al outermost. In rev-vdW-DF2 it had the lowest surface energy of 27 endings of 9 low-index faces that aren't polar, each in its smallest cell, at chemical potentials midway between those of the film's equilibria with its two neighbouring solids. In rev-vdW-DF2's tests of this slab with Cl, CO and an adatom, a finer k-mesh than the energies' moved an energy of adsorption by up to 0.01 eV (0.9%), a wider cell (where the site was the same) by 0.01 eV (0.9%), and more held layers by 0.04 eV (2.9%), where the percentages are of those energies' mean size.", "method": "Plane-wave PAW DFT in our DFT code. rev-vdW-DF2 made the structures and vibrations, from starts that learned potentials proposed, and r²SCAN+rVV10, optB88-vdW and RPBE are single points on those structures. optB88-vdW is close kin to rev-vdW-DF2, so their agreement shows little, and RPBE has no dispersion, so it binds large fragments too weakly. A star marks what is adsorbed. Each fragment is alone in its cell on a clean face, where a film that grows is crowded and rough. Energies are electronic, with no zero-point energy unless they say so. The slab is Al60Ni30, with its lowest 50 atoms held, in a cell of 1.21 nm² by 27.5 Å, with a dipole correction. Its k-mesh is 2×2 shifted for structures and 3×3 for energies, which are extrapolated from a Gaussian smearing of 0.2 eV. Each energy had a search for lower electronic states. rev-vdW-DF2's also tested for a magnet, and the other methods have spin only where it found one. Wavenumbers are with the slab held still, so by the reduced mass the stretch of a bond to one of its atoms is too low, by up to about half where that atom is much the lighter. Reactants and products are each at their lowest found, and apart, from runs that aren't among those timed here. Atoms count as bonded within 1.22 times the sum of their covalent radii plus 0.1 Å, and hollows of different stacking aren't told apart.", "search": "The learned potential PET-MAD began 18 scans and 40 guesses with the bonds half made, and refined the lowest, which it also tried at 24 other places. Another learned potential climbed from 32 copies of the lowest tops. DFT tried 2 of the lowest paths, and a lower one may exist. Moves between sites and conformers are taken to be faster than the step. One calculator jumped between all these structures, which is the likely cause of any warning on its trajectory's energy.", "known_errors": ["Against 15 barriers of small molecules on Ru, Rh, Ir and NiAl, derived from measurements (three are those of functionals that match molecular beams, one of them RPBE), the mean absolute error was 0.41 eV (46% of the mean size) in rev-vdW-DF2, 0.50 (55%) in r²SCAN+rVV10, 0.35 (39%) in optB88-vdW and 0.16 (18%) in RPBE. On average rev-vdW-DF2 put the 7 from the gas 0.56 eV (77%) too low, the 5 splittings on the surface 0.29 eV (31%) too low and the 3 recombinations 0.28 eV (22%) too high. In rev-vdW-DF2, 29 differences between them of over 0.2 eV (0.87 on average) were 58% off, and 86% had the right sign. So rev-vdW-DF2 missed our pass mark (0.2 eV and 25%, with differences under 50% off and 85% right in sign). RPBE met it. Trends between faces are barely tested. No measured case had a halogen, a precursor or a large ligand, or was on Mo or a silicide.", "In all 26 whole reactions that were checked against tabulated enthalpies (of metal halides, carbonyls and RuO₄), all four methods put the way from the gaseous precursor to the film too far uphill, by a mean 1.6 to 1.9 eV a molecule (47% to 57% of the mean size). Their spread doesn't show this error, and how it's shared among the steps is unknown.", "A random 162 steps were searched again on PET-MAD alone, about three times as hard and from another seed. In rev-vdW-DF2 its top was over 0.1 eV lower (about 14% of a typical barrier) in 24, and that much higher in 11. Only 10 of the lower ones were converged saddles that lead to the products, and those were at most 0.5 eV lower.", "As a test of the program alone, VASP made r²SCAN+rVV10 single points on the same structures for 1099 steps of smaller fragments without spin. Its barriers differed from our DFT code's by a mean 0.004 eV (0.6% of their mean size), and by at most 0.03."], "outcome": "The top is a saddle that was converged on DFT's forces, with a negative curvature along its mode. DFT relaxations from its two sides gave the structures before and after it. Those could stop at 0.05 eV/Å, so either may be a shelf and no true minimum.", "top_above_the_reactants_eV": {"rev-vdW-DF2": 0.38, "r²SCAN+rVV10": 0.39, "optB88-vdW": 0.44, "RPBE": 0.63, "range": "0.25 eV, 54% of their mean size (0.06 eV without RPBE)"}, "reaction_energy_eV": {"rev-vdW-DF2": -0.76, "r²SCAN+rVV10": -0.74, "optB88-vdW": -0.76, "RPBE": -0.71, "range": "0.05 eV, 7% of their mean size (0.02 eV without RPBE)", "signs": "agree"}, "rates": {"about": "By transition-state theory, at kT/h over the highest in free energy of the top and the two sides, with no tunnelling, diffusion or count of equivalent paths. Where two fragments meet, a constant is per site, and is to be multiplied by both coverages. The adsorbate's atoms vibrate harmonically on a rigid slab, with imaginary modes and those under 50 cm⁻¹ raised to that, which understates the entropy of what is loosely bound.", "°C": [200, 300, 400], "forward": {"rev-vdW-DF2_zero_point_change_to_the_top_eV": -0.02, "rev-vdW-DF2_prefactor_over_the_top_at_300_°C_per_s": "2.7e+11", "log10_rate_constant_per_s": {"rev-vdW-DF2": [7.6, 8.3, 8.7], "r²SCAN+rVV10": [7.5, 8.2, 8.6], "optB88-vdW": [6.9, 7.7, 8.3], "RPBE": [4.9, 6.1, 6.9], "range": [2.7, 2.2, 1.8], "range_without_RPBE": [0.7, 0.6, 0.4]}}, "backward": {"rev-vdW-DF2_zero_point_change_to_the_top_eV": 0.0, "rev-vdW-DF2_prefactor_over_the_top_at_300_°C_per_s": "5.6e+11", "log10_rate_constant_per_s": {"rev-vdW-DF2": [-0.3, 1.8, 3.3], "r²SCAN+rVV10": [-0.3, 1.8, 3.3], "optB88-vdW": [-0.9, 1.3, 2.8], "RPBE": [-2.5, 0.0, 1.8], "range": [2.2, 1.8, 1.5], "range_without_RPBE": [0.6, 0.5, 0.5]}}}, "in_rev-vdW-DF2": {"apart": {"Al(CH3)2Cl2*": "Cl to 1 Al (×2)", "Al(CH3)Cl2*": "Al to 1 Al; Cl to 1 Al (×2)", "CH3*": "C to 1 Al"}, "along_the_path": {"before": {"eV_against_the_top_on_the_structures_mesh": -0.37, "parting_Al1–C6_Å": 1.98, "bonded": "Al to 4 Al; Cl to 1 Al (×2)"}, "top": {"eV_against_the_top_on_the_structures_mesh": 0.0, "parting_Al1–C6_Å": 2.77, "bonded": "Al to 3 Al; C to 1 Al; Cl to 1 Al (×2)"}, "after": {"eV_against_the_top_on_the_structures_mesh": -0.12, "parting_Al1–C6_Å": 4.03, "bonded": "Al to 1 Al; C to 1 Al; Cl to 1 Al (×2)"}}, "at_the_top": {"bonds_to_the_slab_Å": {"Al1–Al(s)": [2.62, 3.08, 3.15], "C6–Al(s)": [2.08], "Cl10–Al(s)": [2.3], "Cl11–Al(s)": [2.31]}, "own_bonds_Å": {"Al1–C2": 1.97, "Al1–Cl10": 2.52, "Al1–Cl11": 2.52}, "bader_charge_e": -1.97, "bader_charges_e": {"Al1": 1.22, "C2": -0.69, "C6": -0.66, "Cl10": -0.88, "Cl11": -0.88}, "work_function_eV": {"clean": 3.87, "with_it": 4.15}, "largest_move_of_a_slab_atom_Å": 0.33, "wavenumbers_cm-1": "86i 68 74 78 87 93 131 140 155 177 183 207 251 254 256 402 601 616 618 639 688 1169 1219 1350 1392 1398 1399 2841 2930 2935 2996 3011 3025", "structure_Å": "Al1 0.00 0.00 2.37; C2 0.49 -0.32 4.25; H3 0.53 -1.40 4.45; H4 -0.25 0.13 4.94; H5 1.47 0.13 4.47; C6 -2.38 1.41 2.32; H7 -2.47 2.48 2.57; H8 -3.33 0.90 2.57; H9 -1.69 1.04 3.12; Cl10 0.77 2.40 2.39; Cl11 -1.76 -1.81 2.34; Al(s) 1.03 -0.57 0.02; Al(s) 0.48 2.15 0.12; Al(s) -1.59 -1.33 0.09; Al(s) -2.16 1.36 0.25"}}, "run_times": ["a search for a fragment's poses with the learned potential PET-MAD (101 atoms): 785 s on 16 vCPUs (Intel Xeon).", "a search for a step's saddles with the learned potential PET-MAD (101 atoms): 2,213 s on 16 vCPUs (Intel Xeon).", "rev-vdW-DF2 search for a saddle and its ends in our DFT code, with the learned potential PET-MAD choosing the steps (101 atoms): 1,964 s on 16 vCPUs (Intel Xeon).", "rev-vdW-DF2 relaxation of a slab in our DFT code (90 atoms): 31 s on 16 vCPUs (AMD EPYC).", "rev-vdW-DF2 single point on a slab in our DFT code, with a search for lower electronic states, 3 runs (90 to 101 atoms): 22 to 759 s each on 16 vCPUs (AMD EPYC, Intel Xeon).", "r²SCAN+rVV10 single point on a slab in our DFT code, with a search for lower electronic states, 2 runs (90 to 101 atoms): 209 to 343 s each on 16 vCPUs (Intel Xeon).", "optB88-vdW single point on a slab in our DFT code, with a search for lower electronic states, 2 runs (90 to 101 atoms): 123 to 156 s each on 16 vCPUs (Intel Xeon).", "RPBE single point on a slab in our DFT code, with a search for lower electronic states, 2 runs (90 to 101 atoms): 42 to 205 s each on 16 vCPUs (AMD EPYC, Intel Xeon).", "searches for saddles and their ends with a learned potential, and not DFT (101 atoms): 30 s on one shared H100.", "rev-vdW-DF2 force constants of an adsorbate by finite differences in our DFT code, 2 runs (101 atoms): 557 to 827 s each on 16 vCPUs (AMD EPYC, Intel Xeon)."]}